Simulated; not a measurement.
{"formula": "C32H24Br4N8O10Zn", "space_group": "P-1", "property": "band gap under pressure", "method": {"name": "r²SCAN+rVV10, from cells of slightly less and more volume with the shape and atoms relaxed, at 0 K", "program": "dft", "known_error": "In our tests of r²SCAN on nine mostly stiff crystals without moments, the gap's dE/d ln V was on average 1.0 eV from the measured one and its dE/dP 7 meV per GPa, though a soft crystal's error per GPa can be many times that."}, "notes": ["Its molecules, chains or layers are only weakly bound to one another, so the modulus, and any slope per GPa, is rough.", "The remaining notes are on the crystal's structure and ground state.", "The gap in r²SCAN+rVV10 is typically 20 to 30% too narrow, by our tests."], "caution": "Some of these results are doubtful; see the notes after them.", "values": {"gap_slope_with_pressure_meV_per_GPa": -46.0, "gap_slope_with_log_volume_eV": 0.78, "least_direct_gap_slope_with_log_volume_eV": 0.62, "hydrostatic_bulk_modulus_GPa": 16.9}, "structure": {"cell": {"a": 7.924, "b": 10.64, "c": 11.462, "alpha": 62.13, "beta": 77, "gamma": 83.96}, "sites": [["Zn", "1a", 0, 0, 0], ["C", "2i", 0.0091, 0.9624, 0.3971], ["C", "2i", 0.014, 0.5666, 0.6845], ["C", "2i", 0.0195, 0.9224, 0.285], ["C", "2i", 0.0986, 0.6738, 0.6869], ["C", "2i", 0.1063, 0.49, 0.6198], ["C", "2i", 0.1404, 0.0649, 0.5038], ["C", "2i", 0.1504, 0.0262, 0.4018], ["C", "2i", 0.1524, 0.2777, 0.9497], ["C", "2i", 0.1671, 0.4575, 0.2522], ["C", "2i", 0.2698, 0.7018, 0.6218], ["C", "2i", 0.2784, 0.527, 0.5581], ["C", "2i", 0.2797, 0.3755, 0.9147], ["C", "2i", 0.3281, 0.1664, 0.8369], ["C", "2i", 0.4223, 0.5399, 0.1906], ["C", "2i", 0.4396, 0.3648, 0.8385], ["C", "2i", 0.4637, 0.259, 0.7967], ["O", "2i", 0.0421, 0.9868, 0.815], ["O", "2i", 0.0888, 0.8064, 0.3012], ["O", "2i", 0.2146, 0.8675, 0.0493], ["O", "2i", 0.261, 0.5567, 0.253], ["O", "2i", 0.2809, 0.7112, 0.915], ["N", "2i", 0.1762, 0.1737, 0.9131], ["N", "2i", 0.2618, 0.3865, 0.1948], ["N", "2i", 0.36, 0.6312, 0.5574], ["N", "2i", 0.4267, 0.4384, 0.1564], ["H", "2i", 0.0308, 0.7336, 0.738], ["H", "2i", 0.0469, 0.4033, 0.6188], ["H", "2i", 0.0274, 0.2811, 0.0104], ["H", "2i", 0.1783, 0.8192, 0.1485], ["H", "2i", 0.2433, 0.7973, 0.0153], ["H", "2i", 0.2557, 0.7929, 0.8353], ["H", "2i", 0.2556, 0.4563, 0.9484], ["H", "2i", 0.3388, 0.7854, 0.6208], ["H", "2i", 0.3551, 0.4685, 0.5082], ["H", "2i", 0.3402, 0.0817, 0.8083], ["H", "2i", 0.3882, 0.6683, 0.8868], ["H", "2i", 0.4154, 0.7525, 0.2642], ["Br", "2i", 0.3226, 0.1608, 0.5111], ["Br", "2i", 0.3529, 0.0552, 0.2683]], "relaxed_in": "r²SCAN+rVV10", "starting_structure": "a measured one from the Crystallography Open Database"}, "ground_state": {"method": "r²SCAN+rVV10", "program": "dft", "energy_above_hull_meV_per_atom": 301, "band_gap_eV": 2.47, "magnetic_order": "none"}, "notes_on_the_results": {"notes": ["With 2% less and more volume (steps of 0.02 in ln V), and the shape and atoms relaxed, the pressure changes by +0.37 and −0.31 GPa, which is a bulk modulus of 16.9 GPa. Each 1% of volume changes a by 0.33%, b by 0.44% and c by 0.11%, and the angles too.", "The r²SCAN+rVV10 gap changes by −18 meV when squeezed and by +13 meV when stretched, so dE/d ln V is 0.78 eV and dE/dP is −46.0 meV per GPa.", "The least direct gap changes by −13 meV when squeezed and by +12 meV when stretched, so its dE/d ln V is 0.62 eV and its dE/dP is −36.8 meV per GPa.", "A slope of under 1 eV in the volume is within the method's error, so even its sign is unsure.", "The remaining notes are on the crystal's structure and ground state.", "Its volume ends 6% smaller than in the measured structure from which it began. The calculation leaves out thermal and zero-point expansion."]}, "run_times": {"this_property": ["r²SCAN+rVV10 relaxation in a fixed cell, 11 runs (79 atoms, 60 k-points): from 46 s (1 step) to 6.0 min (11 steps) on 16 vCPUs, summing to 26 min.", "r²SCAN+rVV10 single point with band energies, 3 runs (79 atoms, 12 k-points): from 25 s (bands at 66 k-points) to 46 s (bands at 65 k-points) on 16 vCPUs, summing to 1.8 min.", "Together these used 7.5 vCPU-hours."]}}